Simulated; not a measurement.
{"formula": "Cs2YbCl4", "space_group": "I4/mmm", "property": "relaxed structure and formation energy", "method": {"name": "r²SCAN+rVV10", "program": "our DFT code", "known_error": "On compounds with a large volume per atom in our tests, it missed measured formation enthalpies by 0.06 eV per atom and volumes by 1.7% on average."}, "notes": ["A learned potential took the relaxation's first steps, and DFT finished it. No distortion of lower symmetry was looked for, except any that an order of spins or orbitals brings, so the crystal may be unstable against one.", "The values with spin–orbit coupling rest on a further run, with no atom moved. All the others leave it out. In our tests on six compounds, our DFT code and VASP differed by 0.01 eV per atom on average in the coupling's effect on the formation energy.", "The hull is built from a list of measured and predicted phases of these elements, in the same method. Most of those were relaxed by a learned potential and then loosely by DFT, which in a few left the potential's cell as it was.", "A label such as Cl1 counts that element's sites, in the structure's order.", "The formation energy is relative to bcc Cs, fcc Yb and Cl₂ molecules.", "Our list of phases has no other structure of this formula, so none was compared.", "r²SCAN binds trivalent Yb too weakly, by about 0.6 eV for each Yb atom beyond its usual error, and divalent YbCl₂ by 0.4, in our tests against measurement.", "Its two gaps alone don't show whether spin–orbit coupling has inverted the bands.", "With spin–orbit coupling a gap in r²SCAN+rVV10 is usually too narrow, unless the bands are inverted, so it needn't be nearer the real one than the gap without."], "values": {"formation_energy_eV_per_atom": -2.532, "energy_above_hull_meV_per_atom": 6, "cohesive_energy_eV_per_atom": 3.82, "band_gap_eV": 0.7, "gap_is_direct": true, "least_direct_gap_eV": 0.7, "density_g_per_cm3": 3.97, "volume_Å3_per_atom": 34.7, "magnetic_order": "none", "formation_energy_with_spin_orbit_eV_per_atom": -2.515, "band_gap_with_spin_orbit_eV": 0.19, "least_direct_gap_with_spin_orbit_eV": 0.19, "dimensions_of_bonding": 3, "is_polar": false, "nearest_neighbours_Å": {"Yb–Cl": 2.66, "Cs–Cl": 3.4}, "neighbours": {"Cs": "9 Cl (1 at 3.40, 4 at 3.62 and 4 at 3.77 Å)", "Yb": "6 Cl (4 at 2.66 and 2 at 2.72 Å) [YbCl₆ octahedron]", "Cl1": "2 Yb at 2.66 Å (180° apart) and 4 Cs at 3.62 Å", "Cl2": "1 Yb at 2.72 Å and 5 Cs (1 at 3.40 and 4 at 3.77 Å)"}, "lowest_mixture_of_other_formulas": [{"formula": "CsYbCl3", "space_group": "Pm-3m", "share_of_atoms": 0.714, "formation_energy_eV_per_atom": -2.616, "structure_is_from": "the Materials Project"}, {"formula": "CsCl", "space_group": "Pm-3m", "share_of_atoms": 0.286, "formation_energy_eV_per_atom": -2.341, "structure_is_from": "the Materials Project"}], "energy_above_that_mixture_meV_per_atom": 6}, "structure": {"cell": {"a": 5.325, "c": 17.134}, "sites": [["Cs", "4e", 0, 0, 0.3571], ["Yb", "2a", 0, 0, 0], ["Cl", "4c", 0, 0.5, 0], ["Cl", "4e", 0, 0, 0.1585]], "relaxed_in": "r²SCAN+rVV10", "before_relaxation": {"source": "a calculated one from the Materials Project", "space_group": "I4/mmm", "cell": {"a": 5.404, "c": 17.415}, "sites": [["Cs", "4e", 0, 0, 0.3559], ["Yb", "2a", 0, 0, 0], ["Cl", "4c", 0, 0.5, 0], ["Cl", "4e", 0, 0, 0.1565]]}}, "notes_on_the_results": {"notes": ["Through its 6 Cl, Yb shares corners with 4 Yb (Yb–Cl–Yb 180°). That count leaves out Cs.", "The relaxed crystal is itself among the listed phases, one from the Materials Project, and the Materials Project or the COD lists a sample in its space group.", "No moments survive from a start with parallel spins.", "The band gap is direct, at Γ. r²SCAN puts ytterbium's filled 4f states too high, so the real gap may be much wider than r²SCAN's."]}, "run_times": {"relaxation_and_ground_state": ["Our DFT code, r²SCAN+rVV10 single point, 4 runs (7 atoms): from 9 s (147 k-points) to 35 s (36 k-points, spin-polarised) on 4 vCPUs (AMD EPYC), summing to 73 s.", "Our DFT code, r²SCAN+rVV10 relaxation (7 atoms, 64 k-points, 7 steps): 79 s on 4 vCPUs (AMD EPYC).", "Our DFT code, r²SCAN+rVV10 single point with band energies, 2 runs (7 atoms, 100 k-points): 12 s (bands at 3 k-points) and 19 s (bands at 60 k-points) on 4 vCPUs (AMD EPYC).", "Our DFT code, r²SCAN+rVV10+SOC single point with band energies, 2 runs (7 atoms, 75 k-points): 29 s (bands at 7 k-points) and 60 s (with a search for the band edges over many further k-points) on 16 vCPUs (AMD EPYC).", "Together these used 36 vCPU-minutes."]}}